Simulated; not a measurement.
{"what": "The least recoil energy that knocks Mo off a surface, as in sputtering and in the ion step of plasma atomic layer etching", "surface": "bare Mo(100), then modified (added F: 4 in the cell, or 5.1 per nm²)", "kick": "It's given to the Mo atom, along the outward normal.", "series": "Other records change the material, its ending, the modifier, its coverage, the kicked atoms or the angle.", "method": "Born–Oppenheimer molecular dynamics in plane-wave PAW DFT, with r²SCAN in VASP, a cutoff of 400 eV and no dipole correction. It has a shifted 2×2 mesh, Gaussian smearing of 0.2 eV, whose free energy it follows, and the PAW files F and Mo.", "search": "The kicked atoms are given one common velocity, and the rest start still, at 0 K. Velocity Verlet moves them on VASP's forces, with no thermostat and a time step that keeps each move under about 0.1 Å. As bonds stretch, the electrons are solved again from spin-polarised starts, and a lower state is taken. A trial near the threshold then goes back to about where that state became the lower. The energy that it still gains is added to the outward motion of the kicked atoms and their ligands. A trial ends once the leading atom has turned back, or has come clear, with whatever it carries, by 2.5 Å more than the covalent radii's sum and at least 4 Å, or by 0.8 Å less once it's over the whole slab and pulled by under 0.2 eV/Å. One that does neither in 1.6 ps or 700 steps, or that nears the slab's next image, counts as not leaving. One that is clear counts as leaving if it has energy to spare. That is its kinetic energy along the normal, less the binding that remains and the numerical drift of the total energy, of which a hot molecule, or one with atoms that weren't kicked, is charged only its rise's share. The binding comes from the slab and the fragment calculated apart, each neutral and as it stands. Kicks are tried until one that takes it off and one that doesn't lie within 6%. That assumes that a stronger kick never does less, which can fail where the atom runs into others or can take them with it. Where that seemed likely, a weaker kick was tried too.", "limits": "This is one site and one direction, and counts only the first flight. What leaves is taken to be neutral, and the electrons stay in their lowest state that was found. Their total spin is free to change, which a real flight may be too quick for, and would then cost more. There are no vibrations, which would spread the threshold, and no spin–orbit coupling, which would lower it for a heavy open-shell atom. It isn't the ion energy at which sputtering begins, since an ion passes on only part of its energy, and that has to be turned outwards.", "check_against_measurements": "Three thresholds in r²SCAN were checked against electron-beam damage. A threshold's largest part is the energy to free an atom, which was checked by 24 elements' cohesive energies, without zero-point or spin–orbit terms. In r²SCAN those are a mean of 0.36 eV (6%) off, and the differences between elements 0.51 eV (25%), of which 94% have the right sign. The three thresholds meet the marks that were set beforehand, but those differences miss theirs, of 20%, so a comparison between elemental solids is rough. Mo's own cohesive energy is 5.70 eV, 16.5% under the measured one (Kittel, 2005). Its bonds to other elements weren't checked.", "slab": "Mo₅₆F₄, over 79 Å². The slab was cut from the bulk crystal, with 7 atomic layers. The lowest 2 are held at the bulk's places. The modified layer is the lowest, in r²SCAN+rVV10 in our DFT code, of those that learned potentials proposed after 8,140 trial structures. A plasma leaves a layer that is less ordered, and often thicker. Its lattice is r²SCAN+rVV10's, from our DFT code. Its free atoms were relaxed in r²SCAN in VASP, to a largest force of 0.04 eV/Å.", "threshold_in_r²SCAN": {"eV": 6.91, "between_eV": [6.713, 7.082], "found": "where the spare energy vanishes, by interpolation", "the_Mo_leaves_just_above_it_as": "Mo", "ratio_to_the_frozen_removal_energy": 1.02}, "doubts": ["Some of these results are doubtful; see the notes after them."], "the_kicked_atoms": {"about": "In r²SCAN, before the kick. Bonds are judged by distance, up to 1.25 times the covalent radii's sum, but none is counted between a compound's cations, and only one for an H on a non-metal. Bader's charges scatter by about 0.1 e between like atoms.", "kicked_mass_Da": 96.0, "depth_of_the_Mo_under_the_highest_atom_Å": 1.48, "bonds_to_the_rest_Å": {"Mo–Mo": [2.64, 2.64, 2.64, 2.64, 3.05, 3.09, 3.14, 3.15, 3.2], "Mo–F": [2.14]}, "in_the_way": "Going straight, a kicked Mo would pass 1.54 Å from F 37. They're 2.14 Å apart at rest, and their covalent radii sum to 2.11. So it probably has to squeeze past, and the threshold may not be a measure of its bonds alone.", "Bader_charges_e": {"the_kicked_Mo": 0.24, "mean_of_the_atoms_that_hold_it": {"F": -0.69, "Mo": 0.14}}, "the_slab's_moment_μB": 9.54}, "frozen_removal_energy": {"about": "The energy to take the kicked atoms far away with every atom frozen, theirs and the slab's, as single points on the r²SCAN structure. The slab and the free atoms are each neutral, and each the lowest that a few starting spins led to. The other methods start from r²SCAN's electronic states, and only rVV10 has long-range dispersion. Nothing relaxes, so it's more than a desorption energy.", "eV": {"r²SCAN": 6.8, "r²SCAN+rVV10": 7.2, "PBEsol": 8.42, "RPBE": 6.48}, "the_methods": "agree that it costs energy", "spread_eV": 1.94, "spread_%_of_r²SCAN's": 28.5, "moments_in_r²SCAN_μB": {"free Mo": 6, "the slab that is left": 10.03}, "note": "The slab that is left has 0.1 μB in PBEsol and 0.0 μB in RPBE."}, "trials_in_r²SCAN": [{"kick_eV": 6.713, "outcome": "Mo comes clear, but would fall back", "after_fs": 340, "steps_calculated": 107, "highest_rise_Å": 4.18, "kinetic_energy_along_the_normal_eV": 0.04, "binding_that_remains_eV": 0.16, "spare_eV": -0.12, "drift_of_the_total_energy_%_of_the_kick": 0.1}, {"kick_eV": 7.082, "outcome": "Mo leaves", "after_fs": 267, "steps_calculated": 85, "highest_rise_Å": 4.31, "kinetic_energy_along_the_normal_eV": 0.3, "binding_that_remains_eV": 0.21, "spare_eV": 0.11, "drift_of_the_total_energy_%_of_the_kick": -0.3}, {"kick_eV": 7.814, "outcome": "Mo leaves", "after_fs": 199, "steps_calculated": 65, "highest_rise_Å": 4.27, "kinetic_energy_along_the_normal_eV": 0.98, "binding_that_remains_eV": 0.17, "spare_eV": 0.77, "drift_of_the_total_energy_%_of_the_kick": 0.5}, {"kick_eV": 9.939, "outcome": "Mo leaves", "after_fs": 142, "steps_calculated": 50, "highest_rise_Å": 4.23, "kinetic_energy_along_the_normal_eV": 2.79, "binding_that_remains_eV": 0.17, "spare_eV": 2.59, "drift_of_the_total_energy_%_of_the_kick": 0.3}], "the_slowest_flight_that_left": {"about": "In r²SCAN, after the kick of 7.082 eV. The rise, the kinetic energy and the pull are along the normal, for the centre of mass of the kicked atoms with any ligands that hung on them, less any that have broken away. Their moment is that within the PAW spheres, which hold only part of it.", "columns": ["fs", "rise_Å", "kinetic_energy_eV", "the_cell's_potential_energy_eV", "pull_back_eV_per_Å", "moment_μB"], "rows": [[15.25, 0.55, 5.41, 1.42, 4.86, 1.6], [32.52, 1.06, 3.62, 2.29, 2.21, 3.31], [51.16, 1.53, 2.76, 3.71, 1.65, 3.91], [74.04, 2.03, 1.96, 4.39, 1.53, 4.23], [103.46, 2.55, 1.28, 5.14, 1.1, 4.39], [136.15, 3.02, 0.83, 5.76, 0.75, 4.47], [178.55, 3.51, 0.55, 6.16, 0.48, 4.51], [230.73, 4.01, 0.38, 6.05, 0.27, 4.54]], "hardest_pull_eV_per_Å": 4.86, "at_a_rise_of_Å": 0.55, "as_Mo_comes_clear": {"angle_from_the_normal_deg": 12, "kinetic_energy_of_its_sideways_motion_eV": 0.01, "kinetic_energy_of_the_slab_eV": 0.68, "largest_move_of_an_atom_of_the_slab_Å": 1.46}}, "least_energy_of_a_particle_that_could_give_the_kick": {"about": "By the kinematics of one elastic head-on collision, from the r²SCAN threshold. They hold only for one direct hit from behind the atom, as by an electron that has crossed a thin foil, and aren't thresholds for a plasma's ions.", "an_ion_eV": {"He": 44.9, "Ne": 12.0, "Ar": 8.32, "Kr": 6.94, "Xe": 7.08}, "an_electron_keV": 244.0}, "tests_of_the_method": {"The frozen removal energy in r²SCAN on a shifted 4×4 mesh": {"eV": 6.77, "difference_eV": -0.03, "difference_%": -0.4}}, "structure": {"about": "In Å, with atoms counted from 0.", "cell": [[8.893, 0.0, 0.0], [0.0, 8.893, 0.0], [0.0, 0.0, 24.8]], "symbols": ["Mo", "Mo", "Mo", "Mo", "Mo", "Mo", "Mo", "Mo", "Mo", "Mo", "Mo", "Mo", "Mo", "Mo", "Mo", "Mo", "Mo", "Mo", "Mo", "Mo", "Mo", "Mo", "Mo", "Mo", "Mo", "Mo", "F", "Mo", "Mo", "Mo", "Mo", "Mo", "Mo", "Mo", "Mo", "Mo", "Mo", "F", "Mo", "Mo", "Mo", "Mo", "Mo", "Mo", "Mo", "Mo", "Mo", "Mo", "F", "Mo", "Mo", "Mo", "Mo", "Mo", "Mo", "Mo", "Mo", "Mo", "Mo", "F"], "positions": [[0.0, 2.223, 2.0], [2.223, 4.446, 2.0], [0.0, 6.67, 2.0], [2.223, 0.0, 2.0], [4.446, 2.223, 2.0], [6.67, 4.446, 2.0], [4.446, 6.67, 2.0], [6.67, 0.0, 2.0], [0.0, 0.0, 3.572], [2.223, 2.223, 3.572], [0.0, 4.446, 3.572], [2.223, 6.67, 3.572], [4.446, 0.0, 3.572], [6.67, 2.223, 3.572], [4.446, 4.446, 3.572], [6.67, 6.67, 3.572], [0.0, 6.67, 5.11], [0.0, 2.223, 5.11], [0.0, 4.446, 6.724], [0.0, 0.0, 6.718], [0.014, 2.21, 8.247], [-0.014, 6.683, 8.247], [0.0, 0.0, 9.897], [0.0, 4.447, 9.836], [0.02, 6.648, 11.295], [-0.021, 2.242, 11.295], [-1.112, 3.334, 12.773], [2.223, 8.893, 5.11], [2.223, 4.446, 5.11], [2.223, 6.67, 6.724], [2.223, 2.223, 6.718], [2.237, 4.433, 8.248], [2.209, 8.906, 8.247], [2.223, 2.224, 9.896], [2.223, 6.669, 9.836], [2.243, 8.874, 11.295], [2.204, 4.466, 11.295], [1.111, 5.557, 12.773], [4.446, 11.116, 5.11], [4.447, 6.669, 5.11], [4.446, 8.892, 6.724], [4.446, 4.446, 6.718], [4.46, 6.656, 8.247], [4.433, 11.129, 8.248], [4.447, 4.446, 9.897], [4.446, 8.893, 9.836], [4.465, 11.096, 11.295], [4.425, 6.689, 11.295], [3.334, 7.781, 12.772], [6.669, 4.447, 5.11], [6.67, 0.0, 5.11], [6.67, 2.223, 6.724], [6.669, -2.223, 6.718], [6.683, -0.014, 8.247], [6.656, 4.46, 8.248], [6.669, -2.223, 9.897], [6.67, 2.223, 9.836], [6.69, 4.427, 11.295], [6.649, 0.021, 11.295], [5.557, 1.111, 12.773]], "held_atoms": [0, 1, 2, 3, 4, 5, 6, 7, 8, 9, 10, 11, 12, 13, 14, 15], "kicked_atoms": [24], "direction_of_the_kick": [0, 0, 1], "moves_of_over_0.2_Å_by_the_end_of_the_trial_at_7.082_eV": {"Mo 24": [-0.35, 0.35, 4.31], "Mo 25": [0.09, -0.2, 0.04], "F 37": [0.99, -0.97, 0.45], "Mo 46": [0.16, -0.16, 0.12], "Mo 47": [0.2, -0.09, 0.04], "Mo 58": [-0.15, 0.14, 0.06], "F 59": [0.0, 0.01, 0.28]}}, "notes_on_the_results": {"doubts": ["r²SCAN gives this metal's slab magnetic moments, which the real one probably lacks."]}, "run_times": ["r²SCAN relaxation in VASP (60 atoms): 2,173 s on 32 vCPUs (AMD EPYC).", "single point in VASP (r²SCAN), 8 runs (59 to 60 atoms): 413 to 9,388 s each on 32 vCPUs (AMD EPYC, Intel Xeon).", "single points of a free atom or molecule in VASP, in several spin states (r²SCAN) (1 atoms): 260 s on 16 vCPUs (AMD EPYC).", "a leg of a r²SCAN trajectory in VASP, 14 runs (60 atoms): 2,571 to 9,500 s each on 32 vCPUs (AMD EPYC, Intel Xeon).", "single points in VASP (r²SCAN, r²SCAN+rVV10, PBEsol, RPBE), 2 runs (59 to 60 atoms): 2,969 to 3,262 s each on 32 vCPUs (AMD EPYC).", "single points of a free atom or molecule in VASP, in several spin states (r²SCAN, r²SCAN+rVV10, PBEsol, RPBE) (1 atoms): 277 s on 16 vCPUs (AMD EPYC).", "r²SCAN single point in VASP, with Bader's charges by critic2 (60 atoms): 1,683 s on 32 vCPUs (AMD EPYC)."]}